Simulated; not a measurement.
{"series": "the step Si–Si + HF → Si–F + H–Si, at the O vacancy of amorphous Si₄O₅N₂ in a stack of Si₄O₅N₂ on Si(001), by its depth at interface 1, Si(001) under Si₄O₅N₂", "what_changes": "its depth, and with it the local bonds and strain, which differ from site to site", "about": "These values are gathered from the members' own records, and the series may have further members that aren't given here. A pair of members is compared in the methods that have both. The methods disagree on it if two put it in opposite orders, each by more than any stated margin, and it's otherwise too close to tell if one is within that margin. Signs are counted likewise. A percentage is null where the mean size is within the margin. Agreement between methods doesn't show that they're right.", "quantities": [{"quantity": "the barrier from the start, in eV", "methods_and_checks": ["Plane-wave PAW DFT, with waves that fade out about a cutoff of 510 eV and end at 561, the one k-point (¼, ¼, ¼) and 0.01 eV of Gaussian smearing. A learned potential proposed each route, and r²SCAN and HSE06 each relaxed its ends and its elastic band, unless a member's note says otherwise. The other hybrids are single points on HSE06's path, and the other functionals on r²SCAN's. Each member has its own lowest route, so the partner atoms can differ, as well as what the series changes. A route has a start and an end. Each is this route's own local minimum, with the reactants or the products side by side, and their lowest form can lie well under it. A site alone was relaxed once from the clean stack's structure, with no search for lower forms. Against 10 measured activation energies of H₂'s reaction with dangling bonds and of the H's loss, with zero-point terms, HSE06 was 0.35 eV off on average (16% of their size). That missed our marks, but beat predicting no change between like cases. The others' mean misses were: HISS 0.36 eV (17%), r²SCAN 0.39 eV (18%). At the Si and Ge of a channel, its barriers counted from H₂ in the gas were on average 0.33 eV too low (21%), and its energies to free an H atom 0.48 eV too high (18%). Some of the measured barriers count from H₂ dissolved in the oxide, which could move that first error by 0.1 eV (6%) either way. Those are all in Si, SiGe, SiC or SiO₂, and no other material's, passivant's or step's energy was checked."], "members": [{"member": "at a depth of 0.3 Å (O224, which was bonded to three O and one N)", "note": "In r²SCAN another route's start, with the reactants placed otherwise, lies 1.02 eV under this one's, so the barrier from there is that much higher.", "HSE06": 0.47, "HISS": 0.47, "r²SCAN": 0.33, "r²SCAN+rVV10": 0.34, "RPBE": 0.36}, {"member": "at a depth of 1.9 Å (O231, which was bonded to three N and one O)", "HSE06": 0.76, "HISS": 0.8, "r²SCAN": 0.61, "r²SCAN+rVV10": 0.61, "RPBE": 0.56}], "agreement": {"margin": 0.05, "all methods": {"on_each_member's_sign": {"agree": 2, "disagree": 0}, "on_each_pair's_order": {"agree": 1, "disagree": 0}}, "HISS against HSE06": {"on_each_member's_sign": {"agree": 2, "disagree": 0}, "on_each_pair's_order": {"agree": 1, "disagree": 0}, "mean_difference": 0.02, "mean_absolute_difference_as_percent_of_the_mean_size": 3.3, "mean_absolute_difference_in_changes_between_members_as_percent_of_their_mean_size": 13.8}, "r²SCAN against HSE06": {"on_each_member's_sign": {"agree": 2, "disagree": 0}, "on_each_pair's_order": {"agree": 1, "disagree": 0}, "mean_difference": -0.145, "mean_absolute_difference_as_percent_of_the_mean_size": 23.6, "mean_absolute_difference_in_changes_between_members_as_percent_of_their_mean_size": 3.4}, "r²SCAN+rVV10 against HSE06": {"on_each_member's_sign": {"agree": 2, "disagree": 0}, "on_each_pair's_order": {"agree": 1, "disagree": 0}, "mean_difference": -0.14, "mean_absolute_difference_as_percent_of_the_mean_size": 22.8, "mean_absolute_difference_in_changes_between_members_as_percent_of_their_mean_size": 6.9}, "RPBE against HSE06": {"on_each_member's_sign": {"agree": 2, "disagree": 0}, "on_each_pair's_order": {"agree": 1, "disagree": 0}, "mean_difference": -0.155, "mean_absolute_difference_as_percent_of_the_mean_size": 25.2, "mean_absolute_difference_in_changes_between_members_as_percent_of_their_mean_size": 31.0}}}, {"quantity": "the reverse barrier, in eV", "methods_and_checks": ["Plane-wave PAW DFT, with waves that fade out about a cutoff of 510 eV and end at 561, the one k-point (¼, ¼, ¼) and 0.01 eV of Gaussian smearing. A learned potential proposed each route, and r²SCAN and HSE06 each relaxed its ends and its elastic band, unless a member's note says otherwise. The other hybrids are single points on HSE06's path, and the other functionals on r²SCAN's. Each member has its own lowest route, so the partner atoms can differ, as well as what the series changes. A route has a start and an end. Each is this route's own local minimum, with the reactants or the products side by side, and their lowest form can lie well under it. A site alone was relaxed once from the clean stack's structure, with no search for lower forms. Against 10 measured activation energies of H₂'s reaction with dangling bonds and of the H's loss, with zero-point terms, HSE06 was 0.35 eV off on average (16% of their size). That missed our marks, but beat predicting no change between like cases. The others' mean misses were: HISS 0.36 eV (17%), r²SCAN 0.39 eV (18%). At the Si and Ge of a channel, its barriers counted from H₂ in the gas were on average 0.33 eV too low (21%), and its energies to free an H atom 0.48 eV too high (18%). Some of the measured barriers count from H₂ dissolved in the oxide, which could move that first error by 0.1 eV (6%) either way. Those are all in Si, SiGe, SiC or SiO₂, and no other material's, passivant's or step's energy was checked."], "members": [{"member": "at a depth of 0.3 Å (O224, which was bonded to three O and one N)", "note": "In r²SCAN another route's start, with the reactants placed otherwise, lies 1.02 eV under this one's, so the barrier from there is that much higher.", "HSE06": 2.77, "HISS": 3.09, "r²SCAN": 2.69, "r²SCAN+rVV10": 2.66, "RPBE": 2.31}, {"member": "at a depth of 1.9 Å (O231, which was bonded to three N and one O)", "HSE06": 2.28, "HISS": 2.45, "r²SCAN": 2.21, "r²SCAN+rVV10": 2.2, "RPBE": 2.05}], "agreement": {"margin": 0.05, "all methods": {"on_each_member's_sign": {"agree": 2, "disagree": 0}, "on_each_pair's_order": {"agree": 1, "disagree": 0}}, "HISS against HSE06": {"on_each_member's_sign": {"agree": 2, "disagree": 0}, "on_each_pair's_order": {"agree": 1, "disagree": 0}, "mean_difference": 0.245, "mean_absolute_difference_as_percent_of_the_mean_size": 9.7, "mean_absolute_difference_in_changes_between_members_as_percent_of_their_mean_size": 30.6}, "r²SCAN against HSE06": {"on_each_member's_sign": {"agree": 2, "disagree": 0}, "on_each_pair's_order": {"agree": 1, "disagree": 0}, "mean_difference": -0.075, "mean_absolute_difference_as_percent_of_the_mean_size": 3.0, "mean_absolute_difference_in_changes_between_members_as_percent_of_their_mean_size": 2.0}, "r²SCAN+rVV10 against HSE06": {"on_each_member's_sign": {"agree": 2, "disagree": 0}, "on_each_pair's_order": {"agree": 1, "disagree": 0}, "mean_difference": -0.095, "mean_absolute_difference_as_percent_of_the_mean_size": 3.8, "mean_absolute_difference_in_changes_between_members_as_percent_of_their_mean_size": 6.1}, "RPBE against HSE06": {"on_each_member's_sign": {"agree": 2, "disagree": 0}, "on_each_pair's_order": {"agree": 1, "disagree": 0}, "mean_difference": -0.345, "mean_absolute_difference_as_percent_of_the_mean_size": 13.7, "mean_absolute_difference_in_changes_between_members_as_percent_of_their_mean_size": 46.9}}}, {"quantity": "the reaction energy, in eV", "methods_and_checks": ["Plane-wave PAW DFT, with waves that fade out about a cutoff of 510 eV and end at 561, the one k-point (¼, ¼, ¼) and 0.01 eV of Gaussian smearing. A learned potential proposed each route, and r²SCAN and HSE06 each relaxed its ends and its elastic band, unless a member's note says otherwise. The other hybrids are single points on HSE06's path, and the other functionals on r²SCAN's. Each member has its own lowest route, so the partner atoms can differ, as well as what the series changes. A route has a start and an end. Each is this route's own local minimum, with the reactants or the products side by side, and their lowest form can lie well under it. A site alone was relaxed once from the clean stack's structure, with no search for lower forms. Against 10 measured activation energies of H₂'s reaction with dangling bonds and of the H's loss, with zero-point terms, HSE06 was 0.35 eV off on average (16% of their size). That missed our marks, but beat predicting no change between like cases. The others' mean misses were: HISS 0.36 eV (17%), r²SCAN 0.39 eV (18%). At the Si and Ge of a channel, its barriers counted from H₂ in the gas were on average 0.33 eV too low (21%), and its energies to free an H atom 0.48 eV too high (18%). Some of the measured barriers count from H₂ dissolved in the oxide, which could move that first error by 0.1 eV (6%) either way. Those are all in Si, SiGe, SiC or SiO₂, and no other material's, passivant's or step's energy was checked."], "members": [{"member": "at a depth of 0.3 Å (O224, which was bonded to three O and one N)", "note": "In r²SCAN another route's start, with the reactants placed otherwise, lies 1.02 eV under this one's, so the barrier from there is that much higher.", "HSE06": -2.3, "HISS": -2.62, "r²SCAN": -2.36, "r²SCAN+rVV10": -2.31, "RPBE": -1.95}, {"member": "at a depth of 1.9 Å (O231, which was bonded to three N and one O)", "HSE06": -1.52, "HISS": -1.65, "r²SCAN": -1.6, "r²SCAN+rVV10": -1.58, "RPBE": -1.5}], "agreement": {"margin": 0.05, "all methods": {"on_each_member's_sign": {"agree": 2, "disagree": 0}, "on_each_pair's_order": {"agree": 1, "disagree": 0}}, "HISS against HSE06": {"on_each_member's_sign": {"agree": 2, "disagree": 0}, "on_each_pair's_order": {"agree": 1, "disagree": 0}, "mean_difference": -0.225, "mean_absolute_difference_as_percent_of_the_mean_size": 11.8, "mean_absolute_difference_in_changes_between_members_as_percent_of_their_mean_size": 24.4}, "r²SCAN against HSE06": {"on_each_member's_sign": {"agree": 2, "disagree": 0}, "on_each_pair's_order": {"agree": 1, "disagree": 0}, "mean_difference": -0.07, "mean_absolute_difference_as_percent_of_the_mean_size": 3.7, "mean_absolute_difference_in_changes_between_members_as_percent_of_their_mean_size": 2.6}, "r²SCAN+rVV10 against HSE06": {"on_each_member's_sign": {"agree": 2, "disagree": 0}, "on_each_pair's_order": {"agree": 1, "disagree": 0}, "mean_difference": -0.035, "mean_absolute_difference_as_percent_of_the_mean_size": 1.8, "mean_absolute_difference_in_changes_between_members_as_percent_of_their_mean_size": 6.4}, "RPBE against HSE06": {"on_each_member's_sign": {"agree": 2, "disagree": 0}, "on_each_pair's_order": {"agree": 1, "disagree": 0}, "mean_difference": 0.185, "mean_absolute_difference_as_percent_of_the_mean_size": 9.7, "mean_absolute_difference_in_changes_between_members_as_percent_of_their_mean_size": 42.3}}}, {"quantity": "the top's height over the separated reactants, with the site neutral, any molecule in the gas and any carrier at the band edge of Si, in eV", "methods_and_checks": ["Plane-wave PAW DFT, with waves that fade out about a cutoff of 510 eV and end at 561, the one k-point (¼, ¼, ¼) and 0.01 eV of Gaussian smearing. A learned potential proposed each route, and r²SCAN and HSE06 each relaxed its ends and its elastic band, unless a member's note says otherwise. The other hybrids are single points on HSE06's path, and the other functionals on r²SCAN's. Each member has its own lowest route, so the partner atoms can differ, as well as what the series changes. A route has a start and an end. Each is this route's own local minimum, with the reactants or the products side by side, and their lowest form can lie well under it. A site alone was relaxed once from the clean stack's structure, with no search for lower forms. Against 10 measured activation energies of H₂'s reaction with dangling bonds and of the H's loss, with zero-point terms, HSE06 was 0.35 eV off on average (16% of their size). That missed our marks, but beat predicting no change between like cases. The others' mean misses were: HISS 0.36 eV (17%), r²SCAN 0.39 eV (18%). At the Si and Ge of a channel, its barriers counted from H₂ in the gas were on average 0.33 eV too low (21%), and its energies to free an H atom 0.48 eV too high (18%). Some of the measured barriers count from H₂ dissolved in the oxide, which could move that first error by 0.1 eV (6%) either way. Those are all in Si, SiGe, SiC or SiO₂, and no other material's, passivant's or step's energy was checked."], "members": [{"member": "at a depth of 0.3 Å (O224, which was bonded to three O and one N)", "note": "In r²SCAN another route's start, with the reactants placed otherwise, lies 1.02 eV under this one's, so the barrier from there is that much higher.", "HSE06": 1.39, "HISS": 1.43, "r²SCAN": 1.1, "r²SCAN+rVV10": 0.95, "RPBE": 1.61}, {"member": "at a depth of 1.9 Å (O231, which was bonded to three N and one O)", "HSE06": 1.27, "HISS": 1.28, "r²SCAN": 0.88, "r²SCAN+rVV10": 0.71, "RPBE": 1.5}], "agreement": {"margin": 0.05, "all methods": {"on_each_member's_sign": {"agree": 2, "disagree": 0}, "on_each_pair's_order": {"agree": 1, "disagree": 0}}, "HISS against HSE06": {"on_each_member's_sign": {"agree": 2, "disagree": 0}, "on_each_pair's_order": {"agree": 1, "disagree": 0}, "mean_difference": 0.025, "mean_absolute_difference_as_percent_of_the_mean_size": 1.9, "mean_absolute_difference_in_changes_between_members_as_percent_of_their_mean_size": 25.0}, "r²SCAN against HSE06": {"on_each_member's_sign": {"agree": 2, "disagree": 0}, "on_each_pair's_order": {"agree": 1, "disagree": 0}, "mean_difference": -0.34, "mean_absolute_difference_as_percent_of_the_mean_size": 25.6, "mean_absolute_difference_in_changes_between_members_as_percent_of_their_mean_size": 83.3}, "r²SCAN+rVV10 against HSE06": {"on_each_member's_sign": {"agree": 2, "disagree": 0}, "on_each_pair's_order": {"agree": 1, "disagree": 0}, "mean_difference": -0.5, "mean_absolute_difference_as_percent_of_the_mean_size": 37.6, "mean_absolute_difference_in_changes_between_members_as_percent_of_their_mean_size": 100.0}, "RPBE against HSE06": {"on_each_member's_sign": {"agree": 2, "disagree": 0}, "on_each_pair's_order": {"agree": 1, "disagree": 0}, "mean_difference": 0.225, "mean_absolute_difference_as_percent_of_the_mean_size": 16.9, "mean_absolute_difference_in_changes_between_members_as_percent_of_their_mean_size": 8.3}}}]}